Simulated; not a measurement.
{"formula": "MgZr5Ni6", "space_group": "Immm", "property": "Bader charges", "method": {"name": "r²SCAN, with Bader's analysis of the density", "program": "our DFT code", "known_error": "In our tests on over 100 crystals, our DFT code's and VASP's mean charges of an element differed by 0.01 e in the median, and by about 0.3 e at most, in perchlorates, where our DFT code's match a calculation with all the electrons."}, "notes": ["Sites are numbered by element in the order of the structure's list, and are given only where an element's atoms differ by 0.05 e or more.", "A Bader charge is not an oxidation state: in a salt it's usually smaller, and in an alloy it also counts how the atoms share the space.", "Our own script averages the atoms' charges, and gives any maximum of the density on a bond between two like atoms of a non-metal or metalloid to those atoms.", "Electrons between the atoms, as in an electride, count as an atom's unless the density has a maximum there."], "values": {"mean_charges_e": {"Mg": 1.5, "Zr": 1.42, "Ni": -1.43}, "charges_of_unlike_sites_e": {"Zr1": 1.43, "Zr2": 1.45, "Zr3": 1.39, "Ni1": -1.62, "Ni2": -1.34}, "mean_basin_volumes_Å3": {"Mg": 6.4, "Zr": 14.4, "Ni": 19.3}}, "structure": {"cell": {"a": 4.509, "b": 6.397, "c": 13.463}, "sites": [["Mg", "2a", 0, 0, 0], ["Zr", "2d", 0.5, 0, 0.5], ["Zr", "4i", 0, 0, 0.3286], ["Zr", "4j", 0.5, 0, 0.1518], ["Ni", "4h", 0, 0.2142, 0.5], ["Ni", "8l", 0, 0.2755, 0.183]], "relaxed_in": "r²SCAN", "starting_structure": "a calculated one from the Alexandria database"}, "ground_state": {"method": "r²SCAN", "program": "our DFT code", "energy_above_hull_meV_per_atom": 86, "magnetic_order": "none"}, "run_times": {"this_property": ["Our DFT code, r²SCAN single point with Bader charges (12 atoms, 480 k-points): 14 s on 16 vCPUs (AMD EPYC)."]}}